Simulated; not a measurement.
{"formula": "CsLiHgS2", "space_group": "Cmme", "property": "point defect", "of": {"defect": "N on S's site"}, "method": {"name": "DD-RSH-CAM supercell at one k-point, with the atoms held where r²SCAN+rVV10 left them after a search in PBEsol, and corrected for its size", "program": "VASP 6.6.1, with our DFT code for the band gap and the permittivities, and pydefect 0.10.1 for the correction", "known_error": "Four deep acceptors' levels were 0.4 to 1.2 eV deeper than measured."}, "notes": ["Charges from +3 to −1 were calculated, in a supercell of 50 atoms whose images lie 9.9 Å apart. There, at one mean-value k-point, away from Γ, VASP relaxed 16 defect structures with PBEsol, and then, with r²SCAN+rVV10, the best at each charge that the defect held. A relaxation stops, often at its first step in the second functional, once it is predicted to gain under 4 meV more in the first or 8 meV in the second, and that gain is counted. One that runs out of steps may have up to 50 meV left. The size correction (after Kumagai and Oba) uses a static permittivity of 7.2 to 9.1 by axis.", "VASP then ran DD-RSH-CAM on four of the defect's structures and on the perfect cell, with the atoms held. Those are the states that were stable in r²SCAN or might become so, and the hybrid hasn't tested any other charge. The valence-band top is the perfect cell's highest level, moved by r²SCAN's step from its k-point to the true top, and the gap of 4.4 eV is DD-RSH-CAM's by our DFT code. These values leave out spin–orbit coupling, which narrows the ground state's gap by 0.20 eV. DD-RSH-CAM's share of exact exchange falls from 100% at short range to 24% at long range, which is the inverse of the crystal's electronic permittivity, and is half way between at 0.4 Å.", "Only the nearest neighbours are listed, so longer bonds may be left out.", "The remaining notes are on the crystal's structure and ground state.", "The gap in r²SCAN+rVV10 is typically 20 to 30% too narrow, by our tests.", "With spin–orbit coupling a gap in r²SCAN+rVV10 is usually too narrow, so it needn't be nearer the real one than the gap without."], "caution": "Some of these results are doubtful; see the notes after them.", "values": {"host_band_gap_eV": 4.41, "stable_charges": [2, 1, 0, -1], "transition_levels": [{"charges": "+2/+1", "above_valence_band_eV": 0.92, "below_conduction_band_eV": 3.48}, {"charges": "+1/0", "above_valence_band_eV": 2.42, "below_conduction_band_eV": 1.98}, {"charges": "0/-1", "above_valence_band_eV": 3.05, "below_conduction_band_eV": 1.36}]}, "structure": {"cell": {"a": 6.146, "b": 14.265, "c": 6.137}, "sites": [["Cs", "4g", 0, 0.25, 0.26], ["Li", "4a", 0.25, 0, 0], ["Hg", "4d", 0, 0, 0.5], ["S", "8m", 0, 0.1057, 0.7886]], "relaxed_in": "r²SCAN+rVV10", "starting_structure": "a guess, made by putting other elements into another crystal's structure, and relaxing or resizing it with learned potentials"}, "ground_state": {"method": "r²SCAN+rVV10", "program": "our DFT code", "energy_above_hull_meV_per_atom": 0, "magnetic_order": "none"}, "notes_on_the_results": {"notes": ["As the Fermi level rises through the gap, the defect's charge goes from +2 to +1, then 0, then −1. (+2/+1) lies 0.92 eV above the valence-band top and 3.48 eV below the conduction-band bottom. (+1/0) lies 2.42 eV above the valence-band top and 1.98 eV below the conduction-band bottom. (0/−1) lies 3.05 eV above the valence-band top and 1.36 eV below the conduction-band bottom.", "Counting from the valence-band top, the study from r²SCAN+rVV10's energies, in HSE06's gap of 3.5 eV, has (+2/+1) at 0.23 eV; (+1/0) at 1.58 eV; (0/−1) at 2.05 eV. That puts (+2/+1) 3.26 eV, (+1/0) 1.91 eV and (0/−1) 1.44 eV below HSE06's conduction-band bottom.", "At a charge of −1, it has 1 Hg at 2.01 Å and 2 Li at 2.03 Å, where S had 1 Hg at 2.33 Å and 2 Li at 2.51 Å, and lies 0.3 Å off the site. At a charge of 0, with one unpaired electron and 91% of the atoms' spin on one N, it has 2 Li at 2.04 Å and 1 Hg at 2.05 Å, where S had 1 Hg at 2.33 Å and 2 Li at 2.51 Å, and lies 0.6 Å off the site. At a charge of +1, it has 1 S at 1.76 Å, 2 Li at 1.96 Å and 1 Hg at 2.11 Å, where S had 1 Hg at 2.33 Å and 2 Li at 2.51 Å, and lies 1.6 Å off the site, and one Hg atom has moved 0.8 Å off its site. At a charge of +2, with one unpaired electron and 93% of the atoms' spin on one N and one S, it has 1 S at 1.64 Å, 2 Li at 2.03 Å and 1 Hg at 2.15 Å, where S had 1 Hg at 2.33 Å and 2 Li at 2.51 Å, and lies 1.8 Å off the site, and one Hg atom has moved 0.9 Å off its site.", "At a charge of +2, DD-RSH-CAM leaves a force of 1.0 eV/Å, net of any in the perfect cell, on an atom, so that state might gain up to some tenths of an eV by relaxing.", "In the study in r²SCAN, the last hole at a charge of +2 is bound hardly more deeply, if at all, than one that traps itself in the perfect crystal, which gains 0.19 eV with its self-interaction avoided. So it may belong or pass to the host, and that charge may not be stable.", "The remaining notes are on the crystal's structure and ground state.", "Learned potentials relaxed some other structures of this formula and put them higher, and DFT didn't calculate them, so one may still be lower."]}, "run_times": {"this_property": ["Our DFT code, r²SCAN DFPT permittivity and Born charges with their ground state (10 atoms, 36 k-points, further k-points of its own for the field's response): 19 s on 16 vCPUs (Intel Xeon).", "Our DFT code, RPA@r²SCAN dielectric matrix at one q-point with its ground state (10 atoms, 4 k-points, 1,122 empty bands, 150 eV screening cutoff): 19 s on 16 vCPUs (AMD EPYC).", "Our DFT code, DD-RSH-CAM single point (10 atoms, 36 k-points): 24 s on 16 vCPUs (AMD EPYC).", "Our DFT code, DD-RSH-CAM's screened stand-in single point with band energies (10 atoms, 36 k-points, bands at 4 k-points): 50 s on 16 vCPUs (AMD EPYC).", "Our DFT code, r²SCAN single point, 2 runs (10 atoms): 8 s (36 k-points) and 15 s (144 k-points) on 4 vCPUs (Intel Xeon).", "Our DFT code, r²SCAN single point with band energies, 4 runs (10 atoms): from 5 s (90 k-points, bands at 4 k-points) to 22 s (36 k-points, bands at 64 k-points) on 4 vCPUs, summing to 54 s.", "Our DFT code, HSE06 single point with band energies (10 atoms, 36 k-points, bands at 4 k-points): 46 s on 16 vCPUs (AMD EPYC).", "Our DFT code, r²SCAN DFPT Γ-point phonons, permittivity and Born charges with their ground state (10 atoms, 36 k-points, further k-points of its own for the field's response): 15 s on 16 vCPUs (AMD EPYC).", "pydefect, finite-size charge corrections, 20 runs: 1 to 3 s each on 4 vCPUs (AMD EPYC), summing to 40 s.", "Its runs, timed or not, include those on the perfect crystal, and the semilocal search for the defect's structures."]}}